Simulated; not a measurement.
{"formula": "Ti4CSb2P", "space_group": "P-3m1", "property": "orbital make-up of the electronic states", "method": {"name": "r²SCAN, with Löwdin's projections of the states", "program": "our DFT code", "known_error": "In our tests on 61 crystals, our DFT code and VASP agreed within 0.05 eV on a centre and 1 point on a share nine times in ten, but another choice of orbitals often changes a share by 10 to 60% of itself, and typically moves a centre by 0.1 eV, or by 0.3 for an early metal's d and 0.7 for a metal's p."}, "notes": ["Our DFT code projects the states on free atoms' orbitals, made orthogonal by Löwdin's method, and our own script averages over energy, so counts and shares are approximate.", "A shell's centre is the mean energy of the middle 80% of its filled states, over all its element's atoms, and its marks are the means around their 10% and 90% points. Its count includes its share of the bonds, so a formally empty shell has one too.", "Energies are from the Fermi level, and states are counted down to −17 eV. A shell may have gaps between its marks, so its centre is a mean and needn't be a level. Weight in a distant band can pull a mark far out, and the centre too.", "Densities of states are of both spins, and are converged to about 5%, except beside narrow peaks and in dips. Those at the Fermi level are averaged over about 0.1 eV, so beside a steep edge they take in its tail.", "The rest of the states lies in shells that aren't named, such as most elements' outer s, or in no orbital, as between the atoms. Most metals' empty p shells aren't projected on, so their neighbours' counts and shares take in part of that weight.", "These states are calculated without spin–orbit coupling, which would split Sb 5p."], "values": {"filled_shells": {"Ti 3d": {"electrons_per_atom": 3.0, "centre_eV": -2.31, "lower_mark_eV": null, "upper_mark_eV": -0.3}, "C 2p": {"electrons_per_atom": 3.4, "centre_eV": -3.18, "lower_mark_eV": -4.6, "upper_mark_eV": -2.1}, "Sb 5s": {"electrons_per_atom": 1.6, "centre_eV": -9.86, "lower_mark_eV": -11.6, "upper_mark_eV": -6.3}, "Sb 5p": {"electrons_per_atom": 3.6, "centre_eV": -3.36, "lower_mark_eV": null, "upper_mark_eV": -0.9}, "P 3p": {"electrons_per_atom": 3.8, "centre_eV": -4.27, "lower_mark_eV": -5.9, "upper_mark_eV": -2.8}}, "states_at_the_fermi_level_per_eV_per_atom": 0.68, "mean_states_per_eV_per_atom_in_ranges_from_the_fermi_level": {"−1.5 to 0 eV": 0.49, "−0.3 to 0 eV": 0.69, "0 to 0.3 eV": 0.53, "0 to 1.5 eV": 0.73}, "shares_at_the_fermi_level_percent": {"Ti 3d": 73, "Sb 5p": 18, "P 3p": 2, "C 2p": 2, "Sb 5s": 1, "the rest": 4}, "states_at_the_fermi_level_per_eV_per_atom_of_its_element": {"Ti 3d": 0.99, "C 2p": 0.11, "Sb 5s": 0.019, "Sb 5p": 0.49, "P 3p": 0.13}}, "structure": {"cell": {"a": 3.408, "c": 13.032}, "sites": [["Ti", "2d", "1/3", "2/3", 0.0807], ["Ti", "2d", "1/3", "2/3", 0.395], ["C", "1a", 0, 0, 0], ["Sb", "2d", "1/3", "2/3", 0.759], ["P", "1b", 0, 0, 0.5]], "relaxed_in": "r²SCAN", "starting_structure": "a calculated one from the Open Quantum Materials Database"}, "ground_state": {"method": "r²SCAN", "program": "our DFT code", "energy_above_hull_meV_per_atom": 85, "magnetic_order": "none"}, "notes_on_the_results": {"notes": ["Part of Ti 3d lies far down, among the s bands, which pull its lower mark down to −6.4 eV, so that isn't given as a value.", "Part of Sb 5p lies far down, among the s bands, which pull its lower mark down to −6.3 eV, so that isn't given as a value.", "Within 1.5 eV of the Fermi level the density of states, per eV and atom and averaged over about 0.1 eV, is highest (1.43) at +1.40 eV. Within 1.5 eV of the Fermi level it is lowest (0.26) at −1.40 eV."]}, "run_times": {"this_property": ["Our DFT code, r²SCAN single point with density of states (8 atoms, 432 k-points, 2,420-point k-mesh for the density of states): 12 s on 16 vCPUs (AMD EPYC)."]}}